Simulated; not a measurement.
{"formula": "YRhPtSi2", "space_group": "I-4m2", "property": "optical response and colour of a metal", "method": {"name": "r²SCAN", "program": "dft", "known_error": "In our tests on 21 metals, its reflectance near 633 nm missed the measured one by 4 percentage points in the median, but by 19 to 28 in copper, TiN and AuAl₂, and in an earlier test by 38 in VN."}, "notes": ["The spectrum is that of independent particles, without local fields or spin–orbit coupling. The free electrons' damping isn't calculated, but taken as 0.1 eV. The transitions between bands are smeared by 0.1 eV, and their lifetimes, which would smooth peaks and dips, are left out.", "A reflectance is a flat surface's at normal incidence, and the colour is that of its mirror reflection in daylight. They and ε are means over polarisations. The film is free-standing and has that mean ε, and the sunlight is AM1.5G. The sphere is far smaller than the wavelength, and a value for a range is a mean over photon energy.", "The lowest plasmon is taken as the first energy at which ε₁ rises through zero with an ε₂ under 2, or under 5 if that zero is sharp. The strongest peak of energy loss can lie far higher. Over 8 eV ε₁ often grazes zero, so the plasmon can be many eV wide, and another zero could have counted. Its energy hasn't been tested against measurement."], "caution": "The crystal's structure or ground state is in some doubt; see the notes after the results.", "structure": {"cell": {"a": 4.042, "c": 10.083}, "sites": [["Y", "2a", 0, 0, 0], ["Rh", "2c", 0, 0.5, 0.25], ["Pt", "2d", 0, 0.5, 0.75], ["Si", "4e", 0, 0, 0.3835]], "relaxed_in": "r²SCAN", "starting_structure": "a calculated one from the Alexandria database"}, "values": {"unscreened_plasma_energy_of_free_electrons_eV": 4.03, "least_unscreened_plasma_energy_over_polarisations_eV": 3.39, "polarisation_of_plasmon_and_onset": "along c", "lowest_plasmon_eV": 16.92, "interband_onset_eV": null, "reflectance_percent": {"450 nm": 41, "550 nm": 54, "633 nm": 55, "650 nm": 57}, "permittivity_at_633_nm": {"ε1": -2.7, "ε2": 16}, "interband_ε2": {"0.5 eV": 50, "0.75 eV": 36, "1 eV": 28, "1.25 eV": 29, "1.5 eV": 25, "2 eV": 15, "3 eV": 9.6, "5 eV": 7.5}, "plasmonic_quality_−ε1/ε2_at_633_nm": 0.17, "colour_CIELAB": {"L*": 78, "a*": -4, "b*": 11, "C*": 12}, "sunlight_absorbed_by_an_opaque_piece_percent": 43, "daylight_through_a_10_nm_film_percent": 30, "width_of_hyperbolic_range_eV": 0.0, "absorption_of_a_small_sphere_in_water_um2_per_um3": {"400 to 700 nm": 21, "700 to 1350 nm": 4.6}, "mean_interband_ε2_from_800_to_2500_nm": 32}, "ground_state": {"method": "r²SCAN", "program": "dft", "energy_above_hull_meV_per_atom": 48, "magnetic_order": "none"}, "notes_on_the_results": {"notes": ["The free electrons' plasma energy is 4.03 eV (3.4 across c and 5.1 along c). The plasmon is given for light polarised along c, where the crystal conducts best. That polarisation's ε₁ first rises through zero at 2.78 eV, but with an ε₂ of 4.9 that is too damped to count as a plasmon. With such a loss a zero counts only if its width is under a fifth of its energy, and this one's width is 0.72 eV. The lowest zero that is sharp, or has little loss, is the plasmon at 16.92 eV.", "For light polarised along c, the ε₂ of the transitions between bands is already over 1 at 0.3 eV, the lowest energy that is looked at, so no onset is given. A clear window, in which it stays under 1 just above the plasmon, is looked for only where the plasmon lies under 5 eV.", "At 633 nm, by axis, ε is −0.10 + 18i across c and −7.8 + 12i along c. Depending on the polarisation, it reflects 52% across c and 62% along c, a contrast of 10 points.", "Between 0.5 and 5 eV, a small sphere of it in water absorbs with its most prominent peak at 2.64 eV, where its cross-section for each volume is 31 μm² per μm³ and ε is −2.1 + 5.0i for the polarisation that absorbs most. By 5 eV that cross-section has risen further, to 47. The sphere's plasmon needs ε₁ near −3.5 and a small ε₂.", "From 0.72 eV to 1.71 eV, ε₁ is negative for one polarisation and positive for another, and that is the widest of several such stretches. But to count as hyperbolic it has to be larger in size than ε₂ in both, and no such range is 0.05 eV wide. Within that stretch it comes nearest at 1.08 eV, where ε is 14 + 25i across c and −30 + 35i along c.", "The remaining notes are on the crystal's structure and ground state.", "The crystal lies 48 meV per atom above another structure of this formula, one built by analogy with a form of YIrPtSi₂, in space group P4/nmm."]}, "run_times": {"this_property": ["r²SCAN single point with independent-particle optics (5 atoms, 864 k-points, 69 bands, k·p interpolation between the k-points): 51 s on 4 vCPUs (Intel Xeon)."]}}